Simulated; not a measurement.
{"material": "amorphous C₅₀Si₅₀ at 2.487 g/cm³", "family": "covalent amorphous films", "design": {"base": "Si", "second": "C", "second_percent": 50, "third": null, "third_percent": 0, "fourth": null, "fourth_percent": 0, "packing": 96}, "nominal_atomic_percent": {"C": 50.0, "Si": 50.0}, "method": "One cell of this glass, which learned potentials quenched from the melt and DFT then relaxed. One cell's values scatter about the glass's. Springs hindered gas molecules from forming while it was hot, and where there is Si they also hinder any O from bonding to C or H. The density is an input. So fast a quench leaves far more dangling bonds than a real film has, and the composition may really crystallise or unmix. VASP then calculated the cells in r²SCAN+rVV10 at one k-point, without spin. A cell counts as relaxed if no force is over 0.15 eV/Å. A learned potential proposes how the ions follow a strain or a field, and directions in which it slides are pinned. That can leave one cell's modulus a fifth too high. The moduli are Voigt's averages, an upper bound. Neighbours are counted within 0.4 Å of the sum of their covalent radii but not across four-membered rings, and their means are over the atoms other than hydrogen. The mean bond length averages each kind of bond's median, and leaves out bonds to hydrogen. The formation energy is from the elements' crystals and molecules, whose runs had their own cutoff and k-meshes, with no correction. The electrons' responses are plain r²SCAN's. The spectrum is of independent electrons on a finer mesh, with the empty bands raised by HSE06's shift. The index is at 633 nm, from ε∞ in a finite field, with that spectrum's dispersion. A defect's absorption can pull a cell's index below √ε∞.", "check_against_measurements": {"summary": "Against measurements on deposited films, at their measured densities, this method's mean error, and its root-mean-square error in a change, were: Young's modulus 15% high and 31% (9 cases, and 4 with no value); index 31% high and 76% (10 cases, and 7 with no value); dielectric constant κ 4% low and 23% (13 cases, and 1 with no value). Over amorphous materials of all sorts, they were 1% high and 2% for 50 bond lengths, and 1% high and 13% for 53 coordination numbers. The index did no better than predicting no change. No formation energy or thermal conductivity was compared.", "properties": {"Young's modulus": {"bar": "missed, with an error in a change of 31%, against a bar of 22% and 143% for predicting no change", "least_change_taken_as_resolved": "37%"}, "dielectric constant κ": {"bar": "missed, with an error in a change of 23%, against a bar of 15% and 40% for predicting no change", "least_change_taken_as_resolved": "27%"}, "mean bond length": {"bar": "missed, with an error in a change of 2.7% among films, against a bar of 2% and 22% for predicting no change", "least_change_taken_as_resolved": "4%"}, "mean coordination number": {"bar": "missed, with an error in a change of 13% (15% among films), against a bar of 10% and 69% for predicting no change", "least_change_taken_as_resolved": "17%"}}, "failed": {"refractive index": "an error in a change of 76%, against a bar of 3.5% and 18% for predicting no change"}}, "atoms_in_the_cell": {"C": 50, "Si": 50}, "density_g_per_cm3": 2.487, "youngs_modulus_gpa": 227.998, "mean_coordination": 3.86, "mean_bond_length_angstrom": 1.942, "formation_energy_ev_per_atom": 0.253, "pressure_gpa": -14.449, "bulk_modulus_gpa": 102.424, "shear_modulus_gpa": 100.973, "hse06_gap_between_levels_at_gamma_ev": 0.596, "failures": ["It gave no response to a field. Its ε∞ was very uneven or far too large, as a level in the gap can make it, and is left out."], "structure_from_the_learned_potential": {"cubic_cell_side_angstrom": 11.021, "positions_angstrom": {"C": [[1.818, 4.417, 3.317], [10.988, 0.296, 6.011], [2.201, 10.571, 4.228], [0.304, 8.193, 5.301], [7.402, 5.706, 9.086], [10.431, 4.143, 1.193], [8.884, 3.413, 7.012], [9.458, 0.931, 0.548], [3.917, 4.908, 5.691], [3.926, 9.743, 9.41], [3.631, 10.265, 4.192], [4.38, 1.731, 1.813], [4.404, 6.929, 9.545], [7.67, 5.388, 1.633], [4.151, 7.089, 3.998], [1.326, 1.167, 1.062], [7.98, 0.818, 5.266], [8.827, 0.773, 8.374], [7.033, 4.0, 4.737], [8.261, 9.029, 1.224], [6.016, 2.698, 7.595], [0.272, 2.681, 9.585], [2.655, 4.265, 0.326], [5.303, 4.007, 10.559], [2.073, 1.012, 4.112], [6.333, 0.957, 10.244], [3.076, 0.57, 6.986], [9.537, 8.118, 9.355], [1.461, 7.754, 8.714], [10.004, 5.083, 4.298], [6.506, 8.674, 9.636], [8.91, 6.442, 6.447], [5.136, 8.431, 1.553], [8.291, 3.312, 10.058], [10.463, 10.614, 3.229], [1.012, 3.197, 6.222], [3.35, 8.235, 6.677], [0.651, 10.733, 9.229], [2.547, 4.633, 8.585], [6.418, 9.149, 3.819], [6.023, 7.08, 6.721], [3.306, 1.733, 9.819], [7.289, 2.369, 2.358], [1.119, 5.969, 6.547], [10.462, 5.176, 8.858], [4.916, 4.853, 2.557], [5.116, 1.973, 4.913], [10.429, 2.274, 3.508], [5.669, 10.512, 6.864], [7.066, 7.642, 3.745]], "Si": [[4.316, 3.76, 1.163], [2.319, 4.553, 6.657], [6.709, 4.237, 2.806], [4.975, 1.228, 6.652], [3.903, 9.972, 6.195], [9.45, 10.418, 1.7], [0.46, 9.801, 4.644], [1.58, 7.736, 6.47], [6.11, 7.008, 8.553], [3.935, 1.183, 3.68], [9.096, 6.442, 8.41], [1.079, 5.932, 8.43], [6.956, 2.079, 4.273], [9.775, 0.842, 4.618], [4.896, 8.408, 10.676], [7.067, 9.985, 5.556], [4.508, 8.82, 3.421], [0.7, 1.085, 2.803], [5.511, 6.723, 2.75], [8.186, 8.701, 10.358], [1.313, 4.266, 1.615], [6.143, 1.059, 1.276], [5.4, 3.71, 5.752], [3.467, 5.208, 3.822], [6.548, 9.692, 1.978], [9.531, 5.373, 2.387], [0.352, 3.778, 4.355], [10.585, 6.524, 5.5], [1.563, 1.37, 5.969], [2.738, 0.151, 8.872], [8.279, 7.31, 2.282], [0.158, 1.056, 10.617], [8.07, 1.698, 6.975], [7.494, 7.555, 5.754], [4.458, 6.867, 5.844], [0.179, 8.845, 9.279], [3.02, 1.353, 0.632], [5.724, 10.261, 8.918], [7.615, 3.907, 8.356], [10.109, 3.971, 10.303], [5.228, 2.352, 9.544], [10.679, 3.496, 7.757], [3.807, 5.189, 9.91], [7.167, 4.699, 10.787], [10.417, 0.168, 7.82], [9.328, 2.455, 1.939], [2.083, 3.242, 9.753], [3.277, 8.151, 8.589], [8.209, 1.384, 10.061], [8.608, 4.692, 5.583]]}}, "structure_relaxed_by_dft": {"cubic_cell_side_angstrom": 11.021, "positions_angstrom": {"C": [[1.81, 4.425, 3.317], [10.99, 0.292, 6.018], [2.18, 10.536, 4.255], [0.333, 8.18, 5.281], [7.4, 5.712, 9.093], [10.431, 4.134, 1.195], [8.895, 3.424, 7.004], [9.45, 0.937, 0.544], [3.918, 4.908, 5.693], [3.918, 9.753, 9.412], [3.656, 10.277, 4.206], [4.362, 1.743, 1.807], [4.402, 6.927, 9.55], [7.662, 5.398, 1.634], [4.143, 7.088, 3.998], [1.326, 1.116, 1.051], [7.984, 0.816, 5.263], [8.816, 0.768, 8.378], [7.039, 4.003, 4.731], [8.235, 8.995, 1.223], [6.066, 2.714, 7.585], [0.27, 2.687, 9.582], [2.653, 4.27, 0.316], [5.306, 4.021, 10.554], [2.067, 1.039, 4.118], [6.322, 0.955, 10.239], [3.079, 0.58, 6.982], [9.537, 8.117, 9.348], [1.487, 7.731, 8.769], [10.001, 5.099, 4.296], [6.501, 8.675, 9.641], [8.919, 6.447, 6.447], [5.135, 8.419, 1.557], [8.292, 3.32, 10.056], [10.483, 10.608, 3.233], [1.003, 3.205, 6.23], [3.346, 8.236, 6.682], [0.65, 10.739, 9.201], [2.555, 4.629, 8.576], [6.41, 9.14, 3.825], [6.029, 7.053, 6.723], [3.307, 1.744, 9.812], [7.288, 2.363, 2.353], [1.112, 5.974, 6.56], [10.463, 5.182, 8.864], [4.918, 4.858, 2.553], [5.116, 1.977, 4.912], [10.425, 2.277, 3.509], [5.674, 10.509, 6.884], [7.062, 7.642, 3.75]], "Si": [[4.314, 3.761, 1.153], [2.314, 4.557, 6.65], [6.708, 4.226, 2.807], [4.973, 1.224, 6.642], [3.89, 9.982, 6.168], [9.426, 10.421, 1.724], [0.508, 9.811, 4.653], [1.58, 7.739, 6.47], [6.103, 7.012, 8.556], [3.916, 1.184, 3.69], [9.097, 6.452, 8.408], [1.086, 5.929, 8.444], [6.957, 2.073, 4.277], [9.792, 0.831, 4.61], [4.879, 8.418, 10.685], [7.069, 9.983, 5.554], [4.492, 8.829, 3.418], [0.717, 1.064, 2.813], [5.527, 6.73, 2.76], [8.175, 8.665, 10.362], [1.312, 4.272, 1.612], [6.125, 1.071, 1.268], [5.413, 3.719, 5.738], [3.47, 5.224, 3.823], [6.551, 9.691, 1.98], [9.548, 5.387, 2.383], [0.339, 3.779, 4.36], [10.595, 6.534, 5.505], [1.565, 1.367, 5.952], [2.732, 0.159, 8.865], [8.252, 7.297, 2.26], [0.154, 1.041, 10.611], [8.065, 1.707, 6.98], [7.496, 7.529, 5.752], [4.457, 6.858, 5.853], [0.191, 8.837, 9.284], [3.011, 1.358, 0.62], [5.725, 10.246, 8.906], [7.631, 3.919, 8.357], [10.108, 3.98, 10.304], [5.225, 2.361, 9.558], [10.685, 3.492, 7.748], [3.799, 5.194, 9.916], [7.159, 4.7, 10.779], [10.419, 0.201, 7.802], [9.329, 2.439, 1.939], [2.078, 3.248, 9.746], [3.287, 8.151, 8.59], [8.208, 1.396, 10.066], [8.612, 4.704, 5.578]]}}, "run_times": ["melt and quenches on learned NEPs in LAMMPS, and an anneal on PET-MAD-S 1.6, 6 runs (100 atoms): 4,164 to 5,352 s each on 4 vCPUs (AMD EPYC).", "r²SCAN+rVV10 relaxation in VASP, 6 runs (100 atoms): 323 to 909 s each on 16 vCPUs (AMD EPYC, Intel Xeon).", "r²SCAN response to a field in VASP, 3 runs (100 atoms): 794 to 1,413 s each on 16 vCPUs (AMD EPYC, Intel Xeon).", "r²SCAN+rVV10 force constants in VASP, 2 runs (100 atoms): 594 to 780 s each on 16 vCPUs (AMD EPYC).", "r²SCAN+rVV10 elastic constants in VASP, 6 runs (100 atoms): 585 to 999 s each on 16 vCPUs (AMD EPYC, Intel Xeon).", "HSE06 levels in VASP, 4 runs (100 atoms): 76 to 119 s each on 16 vCPUs (AMD EPYC, Intel Xeon).", "r²SCAN optical spectrum in VASP, 4 runs (100 atoms): 270 to 477 s each on 16 vCPUs (AMD EPYC, Intel Xeon).", "r²SCAN+rVV10 force constants in VASP, with no result: 424 s on 16 vCPUs (AMD EPYC).", "r²SCAN response to a field in VASP, with no result: 47 s on 16 vCPUs (Intel Xeon)."]}